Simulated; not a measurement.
{"formula": "TaWS4", "space_group": "Pm", "property": "one free layer's structure and bands, and the energy to peel it off the crystal", "method": {"name": "r²SCAN+rVV10", "program": "dft", "known_error": "In our tests its exfoliation energies lay within the wide scatter of measurements for three crystals and 35% under the one measurement for a fourth, and of gapless layers only graphene has been compared, whose work function it put 0.3 eV too low."}, "notes": ["The layer's values leave out spin–orbit coupling.", "The shortest contact between the crystal's layers is S–S.", "The layer was relaxed with about 14 Å of vacuum between its images, keeping its symmetry, and wasn't tested for distortions or unstable vibrations. Its cell is converged to about 0.3% by its stress, with any steps made between relaxations in fixed cells.", "The space group and the ground state are the bulk crystal's, as are the sizes of the errors in the later notes, though their warnings about the method hold for the layer too."], "structure": {"free_layer": {"layer_group_in_its_standard_setting": "pm2m", "cell": {"a": 3.254, "b": 5.65, "gamma": 90.0}, "columns": ["element", "x", "y", "height_Å"], "atoms": [["Ta", 0.0, 0.0826, 0.0], ["W", 0.5, 0.5907, 0.0], ["S", 0.5, 0.9171, -1.56], ["S", 0.0, 0.4251, -1.53], ["S", 0.0, 0.4251, 1.53], ["S", 0.5, 0.9171, 1.56]], "relaxed_in": "r²SCAN+rVV10"}, "bulk_crystal": {"cell": {"a": 5.65, "b": 3.254, "c": 6.38, "beta": 107.21}, "sites": [["Ta", "1a", 0, 0, 0], ["W", "1b", 0.4918, 0.5, -0.0003], ["S", "1a", 0.574, 0, 0.7488], ["S", "1a", 0.7414, 0, 0.2505], ["S", "1b", 0.0798, 0.5, 0.7433], ["S", "1b", 0.2512, 0.5, 0.2557]], "relaxed_in": "r²SCAN+rVV10", "starting_structure": "a calculated one, made by putting other elements into a structure from the Materials Project or the Crystallography Open Database and relaxing it with the learned potential PET-OMat"}}, "values": {"exfoliation_energy_meV_per_Å2": 24.4, "exfoliation_energy_meV_per_atom": 75, "layer_band_gap_eV": 0.0, "layer_states_at_fermi_level_per_eV_per_atom": 0.34, "layer_work_function_eV": 6.02, "layer_magnetic_order": "none", "layer_thickness_between_outermost_nuclei_Å": 3.12, "layer_strain_when_freed_percent": 0.0, "layer_spacing_in_the_crystal_Å": 6.09, "shortest_contact_between_layers_Å": 3.52}, "ground_state": {"method": "r²SCAN+rVV10", "program": "dft", "energy_above_hull_meV_per_atom": 11, "magnetic_order": "none"}, "run_times": {"this_property": ["r²SCAN+rVV10 single point, 7 runs (6 atoms): from 14 s to 30 s (both of those: 1,870 k-points) on 16 vCPUs (AMD EPYC), summing to 2.5 min.", "r²SCAN+rVV10 single point, 2 runs (6 atoms, 170 k-points, cell with vacuum): 25 to 30 s each on 4 vCPUs (AMD EPYC).", "r²SCAN+rVV10 relaxation in a fixed cell, 3 runs (6 atoms, 170 k-points, cell with vacuum, 5 steps): 12 to 15 s each on 16 vCPUs (AMD EPYC), summing to 41 s.", "r²SCAN+rVV10 single point with band energies (6 atoms, 170 k-points, bands at 160 k-points, cell with vacuum): 14 s on 16 vCPUs (AMD EPYC).", "Together these used 58 vCPU-minutes."]}}